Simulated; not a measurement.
{"formula": "CuAu3", "space_group": "I4/mmm", "property": "orbital make-up of the electronic states", "method": {"name": "r²SCAN, with Löwdin's projections of the states", "program": "our DFT code", "known_error": "In our tests on 61 crystals, our DFT code and VASP agreed within 0.05 eV on a centre and 1 point on a share nine times in ten, but another choice of orbitals often changes a share by 10 to 60% of itself, and typically moves a centre by 0.1 eV, or by 0.3 for an early metal's d and 0.7 for a metal's p."}, "notes": ["Our DFT code projects the states on free atoms' orbitals, made orthogonal by Löwdin's method, and our own script averages over energy, so counts and shares are approximate.", "A shell's centre is the mean energy of the middle 80% of its filled states, over all its element's atoms, and its marks are the means around their 10% and 90% points. Its count includes its share of the bonds, so a formally empty shell has one too.", "Energies are from the Fermi level, and states are counted down to −12 eV. A shell may have gaps between its marks, so its centre is a mean and needn't be a level. Weight in a distant band can pull a mark far out, and the centre too.", "Densities of states are of both spins, and are converged to about 5%, except beside narrow peaks and in dips. Those at the Fermi level are averaged over about 0.1 eV, so beside a steep edge they take in its tail.", "These states are calculated without spin–orbit coupling, which would split Au 5d."], "caution": "Some of these results are doubtful; see the notes after them.", "values": {"filled_shells": {"Cu 3d": {"electrons_per_atom": 9.8, "centre_eV": -2.3, "lower_mark_eV": -4.0, "upper_mark_eV": -1.7}, "Au 5d": {"electrons_per_atom": 9.8, "centre_eV": -4.58, "lower_mark_eV": -6.5, "upper_mark_eV": -2.3}}, "states_at_the_fermi_level_per_eV_per_atom": 0.26, "mean_states_per_eV_per_atom_in_ranges_from_the_fermi_level": {"−1.5 to 0 eV": 0.29, "−0.3 to 0 eV": 0.25, "0 to 0.3 eV": 0.28, "0 to 1.5 eV": 0.26}, "shares_at_the_fermi_level_percent": {"Au 5d": 23, "Cu 3d": 9, "the rest": 68}, "states_at_the_fermi_level_per_eV_per_atom_of_its_element": {"Cu 3d": 0.097, "Au 5d": 0.08}}, "structure": {"cell": {"a": 3.987, "c": 16.252}, "sites": [["Cu", "4e", 0, 0, 0.1265], ["Au", "4c", 0, 0.5, 0], ["Au", "4d", 0, 0.5, 0.25], ["Au", "4e", 0, 0, 0.3755]], "relaxed_in": "r²SCAN", "starting_structure": "a calculated one from the Alexandria database"}, "ground_state": {"method": "r²SCAN", "program": "our DFT code", "energy_above_hull_meV_per_atom": 17, "magnetic_order": "none"}, "notes_on_the_results": {"notes": ["Within 1.5 eV of the Fermi level the density of states, per eV and atom and averaged over about 0.1 eV, is highest (0.43) at the lower end of that range. Within 1.5 eV of the Fermi level it is lowest (0.22) at +0.95 eV.", "The rest of the states lies in shells that aren't named, such as most elements' outer s, or in no orbital, as between the atoms. At the Fermi level it is so large that the named shells are a poor description. Most metals' empty p shells aren't projected on, so their neighbours' counts and shares take in part of that weight.", "The remaining notes are on the crystal's structure and ground state.", "Another structure of this formula, one from Alexandria in space group P4/mmm, lies 14 meV per atom below the crystal."]}, "run_times": {"this_property": ["Our DFT code, r²SCAN single point with density of states (8 atoms, 9×9×9 k-mesh, 17×17×17 k-mesh for the density of states): 20 s on 16 vCPUs (Intel Xeon)."]}}